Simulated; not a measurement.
{"material": "amorphous Ga₀.₆Ba₀.₄O₁.₃ on GaN", "family": "amorphous insulators on GaN and silicon carbide", "design": {"channel": "GaN", "host": "Ga", "guest": "Ba", "share": 0.4, "nitrogen": 0}, "what": "one cell of amorphous Ga₀.₆Ba₀.₄O₁.₃", "formula": "Ba19Ga28O61", "method": "Quenched from the melt with the learned potential PET-MAD, which also gave the vibrations, and relaxed with its cell in r²SCAN (our DFT code). The gap with vibrations is from one snapshot, so its difference from the gap at rest is noisy. A gap is at Γ. It passes over one filled level for every 20 anions, and up to as many empty ones that are spread over fewer than ten atoms. The optical permittivity is from r²SCAN in VASP.", "check_against_measurements": {"summary": "Barriers for holes were compared with 18 photoemission values from three groups, mostly of simple oxides on GaN. A change of insulator within one group's values was 0.63 eV off, against 1.03 eV for predicting no change, but among the metal oxides alone it was hardly better than predicting no change. Barriers for electrons failed the same check (1.6 eV off, no better than no change), and oxynitrides, the interface's own dipole and the other properties are unchecked.", "properties": {"barrier for holes": {"bar": "missed, with an error in a change of 0.63 eV, where 0.5 was allowed and predicting no change gives 1.03", "least_change_taken_as_resolved": "0.65 eV"}}, "failed": {"barrier for electrons": "an error in a change of 1.63 eV, against a bar of 0.50 and 1.60 for predicting no change"}}, "known_limit": "Against 12 measured cases on GaN and SiC, ten of this method's conduction edges were within about 0.8 eV, as often high as low. MgO's was about 3 eV too low, and that of an oxide of Al and Ti 1.5 eV too high. So a change in the barrier for electrons between insulators was no better than predicting none.", "caveats": ["By our own rule, a cell is partly crystallised if its cations' strongest Bragg peak is over half a perfect crystal's. Glassy ones have 0.15 to 0.4 of it, and some lie between.", "The hybrid's gaps of these glasses can miss those of real films by about 2 eV either way. Silica's is 9.9 eV against a measured 8.9 (Afanas'ev and Stesmans, 2000), and MgO's barriers on GaN are 2.3 eV for holes and 0.1 for electrons, against a measured 1.2 and 2.8 (Supardan and colleagues, 2019)."], "quench_ps": 13.8, "partly_crystallised": false, "density_g_cm3": 4.874, "optical_permittivity_zz": 3.141, "gap_ev": {"r2scan": 3.046, "hse06": 4.071, "dielectric_dependent_pbe0": 5.428, "dielectric_dependent_pbe0_with_vibrations": 5.275}, "cations": {"Ba": {"anions_around": 6.105, "median_bond_angstrom": 2.76}, "Ga": {"anions_around": 4.036, "median_bond_angstrom": 1.849}}, "largest_force_left_ev_angstrom": 0.038, "structure_from_learned_potential": {"lattice_angstrom": [[12.397, 0.0, 0.0], [0.0, 12.397, 0.0], [0.0, 0.0, 12.397]], "sites_fractional": [["O", 0.7732, 0.4733, 0.5452], ["O", 0.5698, 0.0195, 0.3053], ["O", 0.5661, 0.2527, 0.9927], ["Ga", 0.9829, 0.254, 0.3396], ["O", 0.2788, 0.7455, 0.465], ["O", 0.4031, 0.5839, 0.3254], ["Ga", 0.5442, 0.622, 0.9774], ["Ga", 0.0193, 0.9937, 0.8089], ["Ga", 0.6574, 0.9669, 0.2035], ["O", 0.2969, 0.5588, 0.1052], ["Ba", 0.7194, 0.6547, 0.1826], ["O", 0.249, 0.5063, 0.4977], ["O", 0.0213, 0.3808, 0.2767], ["Ga", 0.8477, 0.083, 0.1701], ["Ga", 0.8115, 0.5962, 0.9091], ["O", 0.5818, 0.0827, 0.6087], ["Ba", 0.2479, 0.2634, 0.4989], ["Ga", 0.2536, 0.9878, 0.6975], ["O", 0.1614, 0.6094, 0.2935], ["O", 0.8731, 0.5445, 0.0422], ["Ba", 0.5116, 0.2204, 0.2707], ["Ba", 0.9238, 0.3452, 0.0788], ["Ba", 0.787, 0.877, 0.9699], ["Ga", 0.4214, 0.5388, 0.1842], ["O", 0.0414, 0.8726, 0.2922], ["O", 0.674, 0.2643, 0.4766], ["Ba", 0.4253, 0.9945, 0.4787], ["O", 0.8319, 0.2598, 0.6749], ["O", 0.6322, 0.8389, 0.1452], ["O", 0.5309, 0.335, 0.6533], ["Ba", 0.4553, 0.8003, 0.2723], ["O", 0.3038, 0.2119, 0.2683], ["O", 0.9785, 0.7565, 0.5259], ["O", 0.3504, 0.8775, 0.6607], ["Ga", 0.553, 0.2218, 0.5632], ["O", 0.8716, 0.1989, 0.253], ["Ba", 0.2148, 0.3595, 0.1623], ["O", 0.2549, 0.9717, 0.3325], ["O", 0.1224, 0.92, 0.7264], ["Ba", 0.9929, 0.5442, 0.4209], ["O", 0.7037, 0.0926, 0.1184], ["O", 0.5081, 0.4806, 0.9424], ["O", 0.5183, 0.6349, 0.1253], ["Ga", 0.3174, 0.7432, 0.609], ["Ga", 0.6789, 0.1565, 0.9788], ["Ba", 0.3028, 0.5385, 0.8863], ["Ba", 0.0906, 0.9415, 0.4917], ["O", 0.4637, 0.6993, 0.878], ["O", 0.8215, 0.5329, 0.7777], ["O", 0.9925, 0.3561, 0.8416], ["Ga", 0.8418, 0.7746, 0.4866], ["O", 0.6099, 0.5663, 0.7119], ["Ba", 0.5062, 0.9919, 0.78], ["Ga", 0.9657, 0.6675, 0.0409], ["O", 0.537, 0.7988, 0.4549], ["O", 0.1097, 0.6552, 0.0386], ["Ga", 0.2721, 0.6153, 0.3953], ["Ga", 0.0564, 0.3972, 0.7146], ["O", 0.0822, 0.2728, 0.6363], ["O", 0.0945, 0.1568, 0.3633], ["Ga", 0.1716, 0.897, 0.2316], ["O", 0.931, 0.0614, 0.5526], ["Ga", 0.2069, 0.1057, 0.2779], ["Ba", 0.2442, 0.8724, 0.9363], ["O", 0.5978, 0.8145, 0.7027], ["O", 0.0401, 0.5168, 0.6259], ["O", 0.8122, 0.9586, 0.2509], ["O", 0.2101, 0.6733, 0.6927], ["O", 0.7928, 0.2493, 0.9282], ["Ga", 0.9649, 0.1915, 0.6045], ["O", 0.4582, 0.3966, 0.165], ["Ba", 0.5097, 0.4985, 0.5292], ["Ga", 0.192, 0.54, 0.6307], ["O", 0.6871, 0.6567, 0.9622], ["O", 0.1624, 0.0278, 0.1514], ["Ga", 0.5268, 0.6884, 0.7412], ["O", 0.9118, 0.7065, 0.9083], ["O", 0.8948, 0.7666, 0.125], ["O", 0.205, 0.4327, 0.7372], ["Ga", 0.4628, 0.357, 0.0184], ["Ga", 0.1979, 0.6564, 0.1577], ["O", 0.9044, 0.9064, 0.8039], ["O", 0.4231, 0.6459, 0.6435], ["Ba", 0.7604, 0.0788, 0.4263], ["O", 0.1063, 0.0157, 0.9281], ["Ga", 0.0663, 0.0862, 0.0514], ["O", 0.2515, 0.7979, 0.1577], ["O", 0.093, 0.2299, 0.0468], ["O", 0.9701, 0.1306, 0.7708], ["O", 0.3248, 0.3393, 0.9713], ["O", 0.9268, 0.041, 0.0584], ["Ga", 0.9064, 0.8354, 0.2543], ["Ba", 0.2012, 0.2197, 0.8563], ["Ga", 0.7476, 0.5695, 0.6547], ["Ba", 0.0038, 0.726, 0.724], ["O", 0.2483, 0.0743, 0.5809], ["Ba", 0.6388, 0.3775, 0.8113], ["O", 0.9152, 0.2786, 0.4748], ["Ga", 0.7884, 0.3294, 0.5421], ["O", 0.4451, 0.2155, 0.462], ["O", 0.8385, 0.7355, 0.3422], ["O", 0.3114, 0.0355, 0.8264], ["Ga", 0.8929, 0.2491, 0.8183], ["Ba", 0.7772, 0.019, 0.6962], ["O", 0.7543, 0.8917, 0.5221], ["Ga", 0.6358, 0.8027, 0.5584], ["O", 0.7431, 0.6888, 0.5662], ["O", 0.6716, 0.0443, 0.8877]]}, "structure_after_r2scan": {"lattice_angstrom": [[12.607, 0.198, 0.158], [0.198, 12.31, 0.097], [0.158, 0.097, 12.161]], "sites_fractional": [["O", 0.7681, 0.4845, 0.5395], ["O", 0.5705, 0.0062, 0.3169], ["O", 0.5584, 0.243, 0.9977], ["Ga", 0.9787, 0.2547, 0.3356], ["O", 0.2983, 0.7385, 0.4623], ["O", 0.3966, 0.5722, 0.3262], ["Ga", 0.5509, 0.6219, 0.9829], ["Ga", 0.0159, 0.0007, 0.8097], ["Ga", 0.6635, 0.9577, 0.2133], ["O", 0.3032, 0.5656, 0.0943], ["Ba", 0.726, 0.6497, 0.2005], ["O", 0.2237, 0.5055, 0.4932], ["O", 0.0165, 0.3816, 0.2688], ["Ga", 0.8466, 0.0798, 0.1717], ["Ga", 0.8142, 0.5831, 0.9178], ["O", 0.5808, 0.0916, 0.6135], ["Ba", 0.2481, 0.2718, 0.4963], ["Ga", 0.2532, 0.9879, 0.7014], ["O", 0.1617, 0.6115, 0.2887], ["O", 0.8821, 0.5402, 0.0533], ["Ba", 0.5005, 0.2087, 0.2564], ["Ba", 0.9213, 0.3373, 0.0735], ["Ba", 0.7831, 0.8682, 0.9727], ["Ga", 0.4201, 0.5367, 0.1808], ["O", 0.0446, 0.8806, 0.2891], ["O", 0.6653, 0.2788, 0.4759], ["Ba", 0.4251, 0.0021, 0.4855], ["O", 0.8202, 0.2686, 0.6727], ["O", 0.6387, 0.8324, 0.1518], ["O", 0.5105, 0.3445, 0.6495], ["Ba", 0.4628, 0.7855, 0.2859], ["O", 0.2979, 0.2161, 0.2644], ["O", 0.9944, 0.7851, 0.5256], ["O", 0.3459, 0.8731, 0.6592], ["Ga", 0.5442, 0.2304, 0.5619], ["O", 0.8693, 0.1958, 0.2555], ["Ba", 0.2113, 0.369, 0.1555], ["O", 0.2562, 0.9758, 0.3349], ["O", 0.1201, 0.9292, 0.7221], ["Ba", 0.9937, 0.5387, 0.4156], ["O", 0.7033, 0.0877, 0.1246], ["O", 0.5131, 0.4824, 0.9427], ["O", 0.5233, 0.6302, 0.1342], ["Ga", 0.3149, 0.7373, 0.6131], ["Ga", 0.6758, 0.1517, 0.9808], ["Ba", 0.3177, 0.5402, 0.8659], ["Ba", 0.0905, 0.962, 0.493], ["O", 0.476, 0.7086, 0.8834], ["O", 0.8093, 0.5069, 0.7919], ["O", 0.9835, 0.3489, 0.8454], ["Ga", 0.8596, 0.7832, 0.4905], ["O", 0.6168, 0.5744, 0.7042], ["Ba", 0.5054, 0.987, 0.7852], ["Ga", 0.9683, 0.6641, 0.0392], ["O", 0.5841, 0.7195, 0.4439], ["O", 0.1113, 0.67, 0.0343], ["Ga", 0.2668, 0.6121, 0.3932], ["Ga", 0.0458, 0.3957, 0.7163], ["O", 0.0694, 0.2773, 0.6262], ["O", 0.0923, 0.1597, 0.3625], ["Ga", 0.1776, 0.8992, 0.2355], ["O", 0.9176, 0.0704, 0.5443], ["Ga", 0.2055, 0.1098, 0.2739], ["Ba", 0.2379, 0.8723, 0.9453], ["O", 0.5888, 0.8164, 0.6836], ["O", 0.0264, 0.5233, 0.6337], ["O", 0.8153, 0.9529, 0.2544], ["O", 0.2043, 0.6703, 0.6921], ["O", 0.7818, 0.2475, 0.9289], ["Ga", 0.9532, 0.1982, 0.6003], ["O", 0.4515, 0.3921, 0.1637], ["Ba", 0.523, 0.5161, 0.5165], ["Ga", 0.1756, 0.5394, 0.6321], ["O", 0.6929, 0.6491, 0.975], ["O", 0.1676, 0.0288, 0.1472], ["Ga", 0.5272, 0.6912, 0.7394], ["O", 0.908, 0.6949, 0.9048], ["O", 0.8973, 0.7649, 0.1261], ["O", 0.1921, 0.428, 0.7382], ["Ga", 0.4616, 0.3572, 0.015], ["Ga", 0.2016, 0.6613, 0.151], ["O", 0.9066, 0.9106, 0.8112], ["O", 0.417, 0.6385, 0.6608], ["Ba", 0.7496, 0.0878, 0.425], ["O", 0.1059, 0.0258, 0.9222], ["Ga", 0.0685, 0.0919, 0.0515], ["O", 0.2586, 0.7991, 0.1597], ["O", 0.0996, 0.2346, 0.0477], ["O", 0.955, 0.1318, 0.7618], ["O", 0.3294, 0.3437, 0.9614], ["O", 0.9301, 0.0529, 0.0559], ["Ga", 0.9167, 0.8311, 0.2564], ["Ba", 0.209, 0.2241, 0.8533], ["Ga", 0.7591, 0.5684, 0.6633], ["Ba", 0.0044, 0.7367, 0.724], ["O", 0.2561, 0.085, 0.5882], ["Ba", 0.6311, 0.3737, 0.8019], ["O", 0.9074, 0.2896, 0.4691], ["Ga", 0.7801, 0.3387, 0.5362], ["O", 0.4445, 0.2104, 0.4565], ["O", 0.8605, 0.7254, 0.35], ["O", 0.3131, 0.0297, 0.8304], ["Ga", 0.8811, 0.2517, 0.8163], ["Ba", 0.7745, 0.0136, 0.6944], ["O", 0.7509, 0.8888, 0.5077], ["Ga", 0.6554, 0.7813, 0.5513], ["O", 0.7856, 0.703, 0.6035], ["O", 0.669, 0.0387, 0.8895]]}, "run_times": ["r²SCAN and HSE06 on the channel's crystal in our DFT code (4 atoms): 11 s on 16 vCPUs (Intel Xeon).", "melt, quench and vibrations of the glass with PET-MAD, 6 runs (108 atoms): 1,372 to 1,955 s each on 4 vCPUs (AMD EPYC).", "r²SCAN relaxation of the glass in our DFT code, 6 runs (108 atoms): 368 to 705 s each on 16 vCPUs (Intel Xeon).", "levels of the glass in our DFT code, once with HSE06 and twice with dielectric-dependent PBE0, 6 runs (108 atoms): 578 to 1,204 s each on 16 vCPUs (Intel Xeon).", "melt and quench of the insulator on the channel with PET-MAD, 10 runs (292 atoms): 1,110 to 1,797 s each on 16 vCPUs (AMD EPYC, Intel Xeon).", "r²SCAN relaxation of the stack in our DFT code, 10 runs (382 atoms): 435 to 1,446 s each on 16 vCPUs (Intel Xeon)."]}